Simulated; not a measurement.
{"step": "Si–H + H in a bond of the channel → bare Si + H₂, in a cell of charge −1", "site": "a dangling bond on Si, backed by two Si and one O", "place": "0.6 Å into the Si from interface 2, the lower (001) face of Si under HfSiO₄", "stack": "HfSiO₄ on Si(001)", "series": ["H that takes the H off one passivated site (at H120, a dangling bond on Si, backed by two Si and one O) in a stack of HfSiO₄ on Si(001), by that H", "the step X–H + H in a bond of the channel → bare X + H₂, in a cell of charge −1 (X is the site's own atom), at the dangling bonds in a stack of HfSiO₄ on Si(001)"], "model": "The clean cell has 234 atoms and is 10.9 × 10.9 Å in the plane. It repeats 17 Å of Si and 16 Å of amorphous HfSiO₄, with no vacuum. The cell is a periodic stack of 17 Å of Si(001), at its own r²SCAN lattice in the plane, and 16 Å of amorphous HfSiO₄, of about 5.5 g/cm³. The channel's two faces have 24 Si–O and 4 Si–H bonds, and 2 Si–Si between their own atoms. The film has just enough oxygen to close every shell. The learned potentials NEP89 and PET-MAD melted the film and cooled it over about 160 ps, with restraints that kept the faces' chosen bonds, the layers and a small dipole, and kept it from crystallising. It was chosen from several such quenches for a clean gap and a weak field in the channel, in r²SCAN. r²SCAN made and undid 24 defects in it, to let it settle, and relaxed its atoms and its period. A real interface has many local structures, and this is only one model.", "method": "Plane-wave PAW DFT in our DFT code, with waves that fade out about a cutoff of 510 eV and end at 561, the one k-point (¼, ¼, ¼) and 0.01 eV of Gaussian smearing. A model of springs sketched routes for this step, with its possible partners and the sides from which they meet. A learned potential followed those, and proposed 4 routes. The meta-GGA r²SCAN took a single point at each one's top, and relaxed the ends of the lowest 3, with all atoms free in a fixed lattice. It ran a climbing-image nudged elastic band of five inner images on 1 of them. The screened hybrid HSE06 then relaxed that route's ends and band again. The values in the double range-separated hybrid HISS are single points on HSE06's structures. A charge's periodic images are removed by this study's own solution of Komsa and Pasquarello's model for layered dielectrics. A band edge is the bulk's in the same functional, lined up by the potential in its layer. Every functional's start, top and end were solved with a search for lower electronic states. This is one step at one site of one model, and another mechanism can be lower. The energies have no vibrations, tunnelling or temperature.", "known_errors": "Against 10 measured activation energies of H₂'s reaction with dangling bonds and of the H's loss, with zero-point terms, HSE06 was 0.35 eV off on average (16% of their size). That missed our marks, but beat predicting no change between like cases. The others' mean misses were: HISS 0.36 eV (17%), r²SCAN 0.39 eV (18%). At the Si and Ge of a channel, its barriers counted from H₂ in the gas were on average 0.33 eV too low (21%), and its energies to free an H atom 0.48 eV too high (18%). Some of the measured barriers count from H₂ dissolved in the oxide, which could move that first error by 0.1 eV (6%) either way. Those are all in Si, SiGe, SiC or SiO₂, and no other material's, passivant's or step's energy was checked. In 162 cases drawn at random, a wider search from another seed found a top over 0.1 eV lower in r²SCAN for 11, by up to 1.05 eV (65% of its barrier). In 124 cases, VASP's r²SCAN barrier on the same structures differed by 0.01 eV on average (0.9%). A site alone was relaxed once from the clean stack's structure, with no search for lower forms. ", "notes": ["In HSE06 and r²SCAN H236 starts on Si5 alone, and not midway in a bond."], "conventions": "The reaction energy is the end's less the start's. Each is this route's own local minimum, with the reactants or the products side by side, and their lowest form can lie well under it. Atoms keep their numbers in the clean stack, but for added ones and the site's own H, which follow those, and z runs across the layers. Each near atom is given in one periodic image, so a bond may cross the cell's edge. An IAO charge is an atom's charge in our DFT code's intrinsic atomic orbitals. This thin cell's gap is wider than the bulk's, so it can hold a carrier on atoms that it would leave in a thick layer.", "bonds_in_HSE06": {"broken": ["Si2–H235", "Si5–H236"], "formed": ["Si5–Si13", "Hf145–O210", "H235–H236"]}, "barrier_eV": {"HSE06": 1.3, "HISS": 1.5, "r²SCAN": 1.19}, "reverse_barrier_eV": {"HSE06": 0.47, "HISS": 0.6, "r²SCAN": 0.41}, "reaction_energy_eV": {"HSE06": 0.83, "HISS": 0.9, "r²SCAN": 0.78}, "eV over the neutral dangling bond alone, H₂ in the gas and an electron at the conduction edge of Si": {"start": {"HSE06": -0.63, "HISS": -0.72, "r²SCAN": -0.54}, "top": {"HSE06": 0.67, "HISS": 0.78, "r²SCAN": 0.65}, "end": {"HSE06": 0.2, "HISS": 0.18, "r²SCAN": 0.24}}, "agreement_of_the_functionals": {"spread_of_the_barrier": "0.31 eV, or 24% of HSE06's barrier", "all_give_the_reaction_energy_one_sign": true}, "paths": {"HSE06": {"distance_along_it_angstrom": [0.0, 1.05, 1.78, 2.73, 3.63, 4.9, 5.79], "uncorrected_energy_eV": [0.0, 0.1, 0.27, 1.3, 1.07, 0.91, 0.83], "lengths_angstrom": {"Si2–H235": [1.48, 1.48, 1.48, 1.87, 2.15, 2.4, 2.71], "Si5–Si13": [2.78, 2.58, 2.48, 2.45, 2.46, 2.45, 2.45], "Si5–H236": [1.49, 1.51, 1.52, 1.88, 2.33, 2.78, 3.01], "Si13–H236": [2.7, 2.69, 2.71, 2.74, 2.5, 2.66, 3.11], "Hf145–O210": [2.9, 2.8, 2.74, 2.68, 2.54, 2.52, 2.52], "H235–H236": [3.08, 2.42, 1.91, 0.92, 0.77, 0.76, 0.75]}}, "r²SCAN": {"distance_along_it_angstrom": [0.0, 0.87, 1.76, 2.68, 3.61, 4.43, 5.39], "uncorrected_energy_eV": [0.0, 0.07, 0.27, 1.2, 1.02, 0.88, 0.79], "lengths_angstrom": {"Si2–H235": [1.48, 1.47, 1.48, 1.89, 2.17, 2.39, 2.74], "Si5–Si13": [2.76, 2.6, 2.48, 2.45, 2.46, 2.45, 2.45], "Si5–H236": [1.5, 1.51, 1.52, 1.91, 2.38, 2.7, 3.02], "Si13–H236": [2.73, 2.7, 2.71, 2.74, 2.57, 2.72, 3.14], "Hf145–O210": [2.9, 2.82, 2.75, 2.68, 2.55, 2.54, 2.54], "H235–H236": [3.05, 2.49, 1.88, 0.9, 0.77, 0.76, 0.75]}}}, "hydrogen's_vibrations_in_r²SCAN": {"moving_atoms_with_all_others_held": ["H235", "H236"], "harmonic_modes_per_cm": {"start": [458, 651, 730, 930, 2057, 2237], "top": [342, 671, 792, 975, 1109, 1878], "end": [242, 364, 410, 450, 626, 4234]}, "note": "The top's unstable mode needs atoms that are held here, so it isn't among these, and the top's zero-point term keeps a mode too many.", "zero_point_energy_to_add_eV": {"barrier": {"H": -0.08, "D": -0.057}, "reverse_barrier": {"H": -0.035, "D": -0.024}, "reaction_energy": {"H": -0.046, "D": -0.032}}}, "rates": {"about": "Estimates as (kT/h) exp(−barrier/kT), with any zero-point term above, and with no entropy or tunnelling. They are for atoms that already lie as at that end, so the supply of a reactant isn't in them. A barrier under 0.15 eV has none, nor has a path with no top between its ends, or an end that is held or that lies over a dip. The isotope ratio is from the harmonic partition functions of the modes above. An error of 0.1 eV is a factor of 18 at 125 °C, and of 6 at 400 °C.", "forward at 125 °C": {"log10_per_second": {"HSE06": -2.5, "HISS": -5.1, "r²SCAN": -1.1}, "spread_in_decades": 4.0, "rate_over_that_with_D_for_every_moving_H": 1.9}, "forward at 400 °C": {"log10_per_second": {"HSE06": 4.0, "HISS": 2.5, "r²SCAN": 4.8}, "spread_in_decades": 2.3, "rate_over_that_with_D_for_every_moving_H": 1.4}, "reverse at 125 °C": {"log10_per_second": {"HSE06": 7.4, "HISS": 5.8, "r²SCAN": 8.2}, "spread_in_decades": 2.4, "rate_over_that_with_D_for_every_moving_H": 2.0}, "reverse at 400 °C": {"log10_per_second": {"HSE06": 9.9, "HISS": 8.9, "r²SCAN": 10.3}, "spread_in_decades": 1.4, "rate_over_that_with_D_for_every_moving_H": 1.6}}, "electrons_in_HSE06": {"gap of Si, eV": 1.13, "start": {"iao_charges": {"H235": -0.12, "H236": -0.14, "Si2": 0.67, "Si5": 0.61, "Si13": -0.29}, "localised orbitals over the valence edge of Si": [{"eV": 0.27, "spin": "both", "filling": 1.0, "largest_shares": {"Si13": 0.31, "Si5": 0.07, "H236": 0.06, "Si22": 0.05}}]}, "top": {"iao_charges": {"H235": 0.01, "H236": -0.14, "Si2": 0.35, "Si5": 0.59, "Si13": -0.13}, "localised orbitals over the valence edge of Si": [{"eV": 0.73, "spin": "both", "filling": 1.0, "largest_shares": {"Si2": 0.22, "H236": 0.11, "H235": 0.09, "Si9": 0.06}}]}, "end": {"iao_charges": {"H235": 0.0, "H236": -0.01, "Si2": 0.17, "Si5": 0.62, "Si13": -0.14}, "localised orbitals over the valence edge of Si": [{"eV": 0.65, "spin": "both", "filling": 1.0, "largest_shares": {"Si2": 0.39, "Si9": 0.09, "Si10": 0.08}}]}}, "ends_in_HSE06": {"start": [{"atom": "H235", "bonds_angstrom": {"Si2": 1.476}}, {"atom": "H236", "bonds_angstrom": {"Si5": 1.491}}, {"atom": "Si2", "bonds_angstrom": {"H235": 1.476, "O117": 1.648, "Si9": 2.318, "Si10": 2.323}, "bond_angles_degrees": [105.9, 107.4, 107.4, 107.8, 111.6, 116.4]}, {"atom": "Si5", "bonds_angstrom": {"H236": 1.491, "O123": 1.675, "Si12": 2.392, "Si8": 2.439}, "bond_angles_degrees": [96.5, 97.3, 102.2, 103.9, 120.6, 129.0]}, {"atom": "Si13", "bonds_angstrom": {"Si22": 2.327, "Si21": 2.346, "Si6": 2.348}, "bond_angles_degrees": [98.9, 105.4, 105.8]}], "end": [{"atom": "H235", "bonds_angstrom": {"H236": 0.752}}, {"atom": "H236", "bonds_angstrom": {"H235": 0.752}}, {"atom": "Si2", "bonds_angstrom": {"O117": 1.699, "Si9": 2.373, "Si10": 2.387}, "bond_angles_degrees": [97.5, 99.3, 100.4]}, {"atom": "Si5", "bonds_angstrom": {"O123": 1.628, "Si12": 2.377, "Si8": 2.406, "Si13": 2.448}, "bond_angles_degrees": [100.5, 102.3, 105.6, 108.9, 109.3, 129.1]}, {"atom": "Si13", "bonds_angstrom": {"Si6": 2.357, "Si22": 2.374, "Si21": 2.384, "Si5": 2.448}, "bond_angles_degrees": [98.1, 100.1, 105.8, 109.0, 114.3, 125.2]}]}, "near_atoms_in_HSE06_angstrom": {"start": {"H236": [1.29, -0.35, -0.73], "H235": [-1.33, 1.24, -0.44], "Si5": [1.11, -1.65, -0.04], "O123": [0.38, -2.45, -1.32], "O210": [-1.63, -0.43, -2.07], "Si2": [-2.04, 1.92, 0.66], "Si13": [2.1, 0.21, 1.78], "Si12": [-0.49, -2.25, 1.64], "Si228": [-0.83, 0.5, -3.13], "Si21": [0.91, 1.74, 3.09], "Si10": [-0.46, 3.17, 1.83], "O148": [-0.68, 2.12, -2.88], "O180": [0.35, -0.43, -3.62], "O124": [3.03, 2.09, -0.79], "Si9": [-3.31, 0.44, 1.91], "Hf145": [0.12, -2.43, -3.25], "Si6": [3.69, 1.48, 0.6], "O117": [-3.11, 2.99, 0.0], "Si8": [3.03, -3.08, 0.44], "O125": [0.87, 4.3, -1.21], "O130": [2.17, 2.66, -3.22], "Si199": [3.46, 2.26, -2.32], "Si22": [3.54, -0.88, 3.25], "O118": [4.87, 0.46, 0.08], "H126": [3.61, -3.57, -0.85], "Si16": [4.77, -2.26, 1.81], "Si3": [-4.11, 4.24, 0.36], "Si17": [-4.65, 1.88, 3.16]}, "top, those over 0.1 Å from the start": {"H236": [0.0, 0.0, 0.0], "H235": [-0.68, 0.6, -0.13], "Si5": [1.11, -1.49, 0.29], "O123": [0.76, -1.86, -1.28], "O210": [-1.52, -0.44, -2.21], "Si2": [-2.0, 1.79, 0.45], "Si12": [-0.53, -2.36, 1.75], "Si228": [-0.78, 0.59, -3.21], "Si21": [0.83, 1.69, 3.01], "Si10": [-0.56, 3.1, 1.74], "O180": [0.44, -0.26, -3.74], "Hf145": [0.24, -2.22, -3.14], "O117": [-3.15, 2.9, -0.1], "Si22": [3.52, -0.97, 3.18], "H126": [3.45, -3.57, -0.86], "Si16": [4.8, -2.33, 1.74]}, "end, those over 0.1 Å from the start": {"H236": [0.97, 0.88, -1.18], "H235": [0.31, 1.08, -0.88], "Si5": [1.26, -1.7, 0.35], "O123": [0.79, -1.76, -1.21], "O210": [-1.45, -0.5, -2.25], "Si2": [-2.06, 1.74, 0.24], "Si13": [2.11, 0.2, 1.63], "Si12": [-0.53, -2.4, 1.74], "Si228": [-0.74, 0.61, -3.22], "Si21": [0.78, 1.66, 2.97], "Si10": [-0.64, 3.01, 1.68], "O148": [-0.64, 2.24, -2.98], "O180": [0.49, -0.23, -3.74], "Hf145": [0.24, -2.17, -3.09], "Si6": [3.75, 1.47, 0.51], "O117": [-3.26, 2.9, -0.05], "Si8": [3.06, -3.29, 0.53], "O130": [2.21, 2.76, -3.26], "Si199": [3.5, 2.34, -2.37], "Si22": [3.48, -1.01, 3.15], "H126": [3.48, -3.69, -0.84], "Si16": [4.82, -2.34, 1.76]}}, "run_times": ["r²SCAN relaxation in our DFT code (234 atoms): 97 s on 16 vCPUs (AMD EPYC).", "r²SCAN single point with a search for lower states in our DFT code, 5 runs (233 to 235 atoms): 191 to 871 s each on 16 vCPUs (AMD EPYC, Intel Xeon).", "sketches of the reaction's routes from a model of springs: 4 s on 2 vCPUs (AMD EPYC).", "searches for saddles and their ends with a learned potential, and not DFT (235 atoms): 54 s on one shared H100.", "r²SCAN single point in our DFT code, 4 runs (235 atoms): 79 to 101 s each on 16 vCPUs (AMD EPYC 9755).", "r²SCAN relaxation of a reaction's end in our DFT code, 7 runs (233 to 235 atoms): 101 to 303 s each on 16 vCPUs (AMD EPYC, Intel Xeon).", "r²SCAN elastic band in our DFT code (235 atoms): 1,572 s on 16 vCPUs (AMD EPYC 9755).", "HSE06 relaxation in our DFT code (234 atoms): 419 s on 16 vCPUs (AMD EPYC).", "HSE06 single point with a search for lower states in our DFT code, 2 runs (233 to 234 atoms): 42 to 46 s each on one H200.", "HSE06 relaxation of a reaction's end in our DFT code, 2 runs (235 atoms): 533 to 667 s each on 16 vCPUs (Intel Xeon 6975P-C).", "HSE06 elastic band in our DFT code (235 atoms): 3,789 s on 32 vCPUs (Intel Xeon).", "HSE06 single point with a search for lower states in our DFT code, 3 runs (235 atoms): 1,266 to 1,939 s each on 32 vCPUs (AMD EPYC, Intel Xeon).", "HSE06 relaxation of a reaction's end in our DFT code (233 atoms): 31 s on one H200.", "HISS single point with a search for lower states in our DFT code, 3 runs (235 atoms): 1,198 to 1,271 s each on 32 vCPUs (AMD EPYC).", "HISS single point with a search for lower states in our DFT code, 2 runs (233 to 234 atoms): 62 to 94 s each on one H100.", "r²SCAN displacements of hydrogen in our DFT code, 3 runs (235 atoms): 467 to 1,007 s each on 16 vCPUs (AMD EPYC, AMD EPYC 9755, Intel Xeon)."]}